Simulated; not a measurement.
{"formula": "Ba2YInS5", "space_group": "Cmc2_1", "property": "band gap", "method": {"name": "HSE06, without phonons or spin–orbit coupling, but for the values that name the coupling", "program": "dft", "known_error": "In our tests on 150 semiconductors to which it gave 1 to 4 eV, HSE06 missed the measured gap by 0.3 eV on average, and was up to about 1 eV too narrow in ionic ones."}, "values": {"band_gap_eV": 2.71, "gap_type": "direct", "valence_top_at": "Γ", "conduction_bottom_at": "Γ", "least_direct_gap_eV": 2.71, "band_gap_with_spin_orbit_eV": 2.69}, "structure": {"cell": {"a": 4.12, "b": 17.97, "c": 12.887}, "sites": [["Ba", "4a", 0, 0.115, 0], ["Ba", "4a", 0, 0.1343, 0.3705], ["Y", "4a", 0, 0.2121, 0.6645], ["In", "4a", 0, 0.4518, 0.2411], ["S", "4a", 0, 0.0508, 0.6323], ["S", "4a", 0, 0.2893, 0.0269], ["S", "4a", 0, 0.3154, 0.3087], ["S", "4a", 0, 0.3581, 0.6821], ["S", "4a", 0, 0.4944, 0.9116]], "relaxed_in": "r²SCAN+rVV10", "starting_structure": "a calculated one from the Alexandria database"}, "ground_state": {"method": "r²SCAN+rVV10", "program": "dft", "energy_above_hull_meV_per_atom": 5, "band_gap_eV": 2.14, "magnetic_order": "none"}, "notes_on_the_results": {"notes": ["The gap with spin–orbit coupling is HSE06's, less the 0.02 eV that the coupling takes from the gap in r²SCAN on this structure."]}, "run_times": {"this_property": ["HSE06 single point with band energies (18 atoms, 20 k-points, bands at 3 k-points): 46 s on 16 vCPUs (AMD EPYC).", "r²SCAN single point (18 atoms, 20 k-points): 20 s on 4 vCPUs (AMD EPYC).", "r²SCAN single point (18 atoms, 120 k-points): 22 s on 16 vCPUs (AMD EPYC).", "r²SCAN single point with band energies (18 atoms, 20 k-points, bands at 48 k-points): 25 s on 16 vCPUs (AMD EPYC).", "r²SCAN single point with band energies (18 atoms, 20 k-points, bands at 4 k-points): 21 s on 4 vCPUs (AMD EPYC).", "r²SCAN+SOC single point with band energies (18 atoms, 20 k-points, with a search for the band edges over many further k-points): 1.7 min on 16 vCPUs (AMD EPYC).", "Together these used 54 vCPU-minutes.", "Of these, the runs added for a study of the band edges with spin–orbit coupling (methods run: r²SCAN, r²SCAN+SOC) used 42 vCPU-minutes.", "A calculation may also rest on runs that weren't added for it."]}}